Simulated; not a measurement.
{"series": "XPS lines: the O vacancy in a stack of SiO₂ on Si(110), by its depth at interface 2, Si(110) under SiO₂", "what_changes": "its depth. The atom with the hole differs too, as each member says", "about": "These values are gathered from the members' own records, and the series may have further members that aren't given here. A pair of members is compared in the methods that have both. The methods disagree on it if two put it in opposite orders, each by more than any stated margin, and it's otherwise too close to tell if one is within that margin. Signs are counted likewise. A percentage is null where the mean size is within the margin. Agreement between methods doesn't show that they're right.", "quantities": [{"quantity": "the change that the defect makes in an atom's O 1s binding energy, in eV, with the defect in charge 0", "methods_and_checks": ["XPS binding energies by ΔSCF in VASP 6.6.1, with plane waves to 420 eV and PAW potentials, in the screened hybrid HSE06, the meta-GGA r²SCAN and the GGA PBEsol, each self-consistent. A binding energy is the total energy with one core electron taken from one atom, less the ground state's, with the atoms held. The valence electrons relax about the hole. The hole is spherical and has no spin, and the other core electrons are frozen, so there are no multiplets, spin–orbit splittings, satellites or widths. The structures were relaxed beforehand in our DFT code's HSE06. The runs have the one k-point (¼, ¼, ¼). The electron leaves the cell, and the hole's periodic images are removed by this study's own solution of Komsa and Pasquarello's model, with the layers' calculated optical permittivities. That leaves a lone hole at its nearest interface, with the thick layer on each side going on for ever, and with any layer of under 8.5 Å between them as it is. No layer has free carriers. The defect has the lowest form that a search found near its site, from starts that were built by rule or proposed by learned potentials. It's named as it was built, and its bonds show what it became. Only a few of the added and near atoms have a hole. Most near ones were picked for a bond to an added atom or for the largest change of their potential in our DFT code, so they aren't typical. Each charge has the spin that a search for lower electronic states found in our DFT code, and keeps it with the hole. Of the charges that stayed at the defect, those given are up to three that HSE06 has lowest as the Fermi level crosses the gap of Si, with the one at its top, and the neutral one of a bare O vacancy. None under −4 was tried, and those over +4 only for some impurities and added protons. The defect's own images are removed by that model too, with static permittivities, and its cell is lined up with the clean stack at the far atoms. Each binding energy is calculated as a difference from the same line in a gas, and put on an absolute scale by the measured O 1s at 539.9 eV in H₂O (as given in Huang, J. Chem. Theory Comput., 20, 7990, 2024). A shift uses no measured value. The valence edge of Si is its bulk's, at the layer's middle in the clean stack, in each functional's own bands, and a crystal's includes spin–orbit coupling. Its distance from this cell's last filled level is our DFT code's, with r²SCAN's for PBEsol. A measurement from the Fermi level is higher by that level's height over the edge. Against measurements, this study's HSE06 values (r²SCAN's at metals) were off on average by 0.32 eV (28.4%) in 55 shifts of atoms at interfaces or defects (with the right sign in 50 of the 51 of 0.3 eV or more), 0.33 eV (12.1%) in 16 shifts between layers (with the right sign in 16 of the 16 of 0.3 eV or more) and 0.42 eV (42% of a typical shift of 1 eV) in 38 lines counted from another element's or from a metal's Fermi level. Our marks are 25% with nine right signs in ten for each of the first two groups, and 0.5 eV for the third. By those, the first misses. Without GeO₂'s values, whose miss led us to change Ge's PAW file, the first group was 0.29 eV (26.6%) off, and the first misses. 49 more measured values have no calculated one. A measured peak's assignment to a bonding is itself often inferred, and some were measured on another shell, as Ga's and Ge's 3d. Of the shifts in the first two groups, O's 12 were 0.50 eV (32.1%) off. As a test of the frozen core, HSE06's shifts between gas molecules were set against all-electron ΔSCF in PySCF: O 1s was, on average over 15 shifts, 0.02 eV (1%) off. Each value is one atom's, in one small model, and atoms of one bonding differ by a few tenths of an eV in a glass. The core is frozen but for the hole."], "members": [{"member": "a vacancy of O (built at O201), 5.5 Å into the amorphous SiO₂ from interface 2: O190, 2.5 Å from the defect's centre, with bonds to two Si", "HSE06": -0.12, "r²SCAN": -0.13, "PBEsol": -0.12}, {"member": "a vacancy of O (built at O203), 4.7 Å into the amorphous SiO₂ from interface 2: O178, 2.6 Å from the defect's centre, with bonds to two Si", "HSE06": -0.31, "r²SCAN": -0.31, "PBEsol": -0.29}, {"member": "a vacancy of O (built at O181), 3.4 Å into the amorphous SiO₂ from interface 2: O214, 3.5 Å from the defect's centre, with bonds to two Si", "HSE06": -0.1, "r²SCAN": -0.11, "PBEsol": -0.1}, {"member": "a vacancy of O (built at O199), 2.5 Å into the amorphous SiO₂ from interface 2: O192, 2.8 Å from the defect's centre, with bonds to two Si", "HSE06": -0.38, "r²SCAN": -0.38, "PBEsol": -0.35}, {"member": "a vacancy of O (built at O221), 0.9 Å into the amorphous SiO₂ from interface 2: O181, 2.4 Å from the defect's centre, with bonds to two Si", "HSE06": -0.27, "r²SCAN": -0.27, "PBEsol": -0.27}, {"member": "a vacancy of O (built at O188), 0.6 Å into the amorphous SiO₂ from interface 2: O212, 2.3 Å from the defect's centre, with bonds to two Si", "HSE06": -0.19, "r²SCAN": -0.19, "PBEsol": -0.2}], "agreement": {"margin": 0.1, "all methods": {"on_each_member's_sign": {"agree": 5, "disagree": 0, "too_close_to_tell": 1}, "on_each_pair's_order": {"agree": 7, "disagree": 0, "too_close_to_tell": 8}}, "r²SCAN against HSE06": {"on_each_member's_sign": {"agree": 5, "disagree": 0, "too_close_to_tell": 1}, "on_each_pair's_order": {"agree": 9, "disagree": 0, "too_close_to_tell": 6}, "mean_difference": -0.00333, "mean_absolute_difference_as_percent_of_the_mean_size": 1.5, "mean_absolute_difference_in_changes_between_members_as_percent_of_their_mean_size": 3.9}, "PBEsol against HSE06": {"on_each_member's_sign": {"agree": 5, "disagree": 0, "too_close_to_tell": 1}, "on_each_pair's_order": {"agree": 7, "disagree": 0, "too_close_to_tell": 8}, "mean_difference": 0.00667, "mean_absolute_difference_as_percent_of_the_mean_size": 4.4, "mean_absolute_difference_in_changes_between_members_as_percent_of_their_mean_size": 12.7}}}, {"quantity": "the change that the defect makes in an atom's Si 2p binding energy, in eV, with the defect in charge 0", "methods_and_checks": ["XPS binding energies by ΔSCF in VASP 6.6.1, with plane waves to 420 eV and PAW potentials, in the screened hybrid HSE06, the meta-GGA r²SCAN and the GGA PBEsol, each self-consistent. A binding energy is the total energy with one core electron taken from one atom, less the ground state's, with the atoms held. The valence electrons relax about the hole. The hole is spherical and has no spin, and the other core electrons are frozen, so there are no multiplets, spin–orbit splittings, satellites or widths. The structures were relaxed beforehand in our DFT code's HSE06. The runs have the one k-point (¼, ¼, ¼). The electron leaves the cell, and the hole's periodic images are removed by this study's own solution of Komsa and Pasquarello's model, with the layers' calculated optical permittivities. That leaves a lone hole at its nearest interface, with the thick layer on each side going on for ever, and with any layer of under 8.5 Å between them as it is. No layer has free carriers. The defect has the lowest form that a search found near its site, from starts that were built by rule or proposed by learned potentials. It's named as it was built, and its bonds show what it became. Only a few of the added and near atoms have a hole. Most near ones were picked for a bond to an added atom or for the largest change of their potential in our DFT code, so they aren't typical. Each charge has the spin that a search for lower electronic states found in our DFT code, and keeps it with the hole. Of the charges that stayed at the defect, those given are up to three that HSE06 has lowest as the Fermi level crosses the gap of Si, with the one at its top, and the neutral one of a bare O vacancy. None under −4 was tried, and those over +4 only for some impurities and added protons. The defect's own images are removed by that model too, with static permittivities, and its cell is lined up with the clean stack at the far atoms. Each binding energy is calculated as a difference from the same line in a gas, and put on an absolute scale by the measured Si 2p at 107.3 eV in SiH₄ (as given in Ozaki, arXiv:1607.05544, 2016). A shift uses no measured value. The valence edge of Si is its bulk's, at the layer's middle in the clean stack, in each functional's own bands, and a crystal's includes spin–orbit coupling. Its distance from this cell's last filled level is our DFT code's, with r²SCAN's for PBEsol. A measurement from the Fermi level is higher by that level's height over the edge. Against measurements, this study's HSE06 values (r²SCAN's at metals) were off on average by 0.32 eV (28.4%) in 55 shifts of atoms at interfaces or defects (with the right sign in 50 of the 51 of 0.3 eV or more), 0.33 eV (12.1%) in 16 shifts between layers (with the right sign in 16 of the 16 of 0.3 eV or more) and 0.42 eV (42% of a typical shift of 1 eV) in 38 lines counted from another element's or from a metal's Fermi level. Our marks are 25% with nine right signs in ten for each of the first two groups, and 0.5 eV for the third. By those, the first misses. Without GeO₂'s values, whose miss led us to change Ge's PAW file, the first group was 0.29 eV (26.6%) off, and the first misses. 49 more measured values have no calculated one. A measured peak's assignment to a bonding is itself often inferred, and some were measured on another shell, as Ga's and Ge's 3d. Of the shifts in the first two groups, Si's 36 were 0.20 eV (10.8%) off. As a test of the frozen core, HSE06's shifts between gas molecules were set against all-electron ΔSCF in PySCF: Si 2p was, on average over 5 shifts, 0.26 eV (12%) too large. Each value is one atom's, in one small model, and atoms of one bonding differ by a few tenths of an eV in a glass. The core is frozen but for the hole."], "members": [{"member": "a vacancy of O (built at O201), 5.5 Å into the amorphous SiO₂ from interface 2: Si138, 1.3 Å from the defect's centre, with bonds to three O and one Si", "HSE06": -0.56, "r²SCAN": -0.61, "PBEsol": -0.54}, {"member": "a vacancy of O (built at O201), 5.5 Å into the amorphous SiO₂ from interface 2: Si149, 1.4 Å from the defect's centre, with bonds to three O and one Si", "HSE06": -0.57, "r²SCAN": -0.62, "PBEsol": -0.53}, {"member": "a vacancy of O (built at O203), 4.7 Å into the amorphous SiO₂ from interface 2: Si131, 1.4 Å from the defect's centre, with bonds to three O and one Si", "HSE06": -0.72, "r²SCAN": -0.77, "PBEsol": -0.67}, {"member": "a vacancy of O (built at O203), 4.7 Å into the amorphous SiO₂ from interface 2: Si147, 1.1 Å from the defect's centre, with bonds to three O and one Si", "HSE06": -0.66, "r²SCAN": -0.71, "PBEsol": -0.62}, {"member": "a vacancy of O (built at O181), 3.4 Å into the amorphous SiO₂ from interface 2: Si134, 1.2 Å from the defect's centre, with bonds to three O and one Si", "HSE06": -0.63, "r²SCAN": -0.69, "PBEsol": -0.59}, {"member": "a vacancy of O (built at O181), 3.4 Å into the amorphous SiO₂ from interface 2: Si148, 1.2 Å from the defect's centre, with bonds to three O and one Si", "HSE06": -0.53, "r²SCAN": -0.59, "PBEsol": -0.5}, {"member": "a vacancy of O (built at O199), 2.5 Å into the amorphous SiO₂ from interface 2: Si143, 1.3 Å from the defect's centre, with bonds to three O and one Si", "HSE06": -0.77, "r²SCAN": -0.82, "PBEsol": -0.72}, {"member": "a vacancy of O (built at O199), 2.5 Å into the amorphous SiO₂ from interface 2: Si146, 1.5 Å from the defect's centre, with bonds to three O and one Si", "HSE06": -0.79, "r²SCAN": -0.83, "PBEsol": -0.74}, {"member": "a vacancy of O (built at O221), 0.9 Å into the amorphous SiO₂ from interface 2: Si1, 1.4 Å from the defect's centre, with bonds to four Si", "HSE06": -0.6, "r²SCAN": -0.63, "PBEsol": -0.54}, {"member": "a vacancy of O (built at O221), 0.9 Å into the amorphous SiO₂ from interface 2: Si148, 1.4 Å from the defect's centre, with bonds to three O and one Si", "HSE06": -0.76, "r²SCAN": -0.82, "PBEsol": -0.76}, {"member": "a vacancy of O (built at O188), 0.6 Å into the amorphous SiO₂ from interface 2: Si11, 1.3 Å from the defect's centre, with bonds to four Si", "HSE06": -0.66, "r²SCAN": -0.68, "PBEsol": -0.58}, {"member": "a vacancy of O (built at O188), 0.6 Å into the amorphous SiO₂ from interface 2: Si143, 1.2 Å from the defect's centre, with bonds to three O and one Si", "HSE06": -0.71, "r²SCAN": -0.76, "PBEsol": -0.68}], "agreement": {"margin": 0.1, "all methods": {"on_each_member's_sign": {"agree": 12, "disagree": 0}, "on_each_pair's_order": {"agree": 27, "disagree": 0, "too_close_to_tell": 39}}, "r²SCAN against HSE06": {"on_each_member's_sign": {"agree": 12, "disagree": 0}, "on_each_pair's_order": {"agree": 28, "disagree": 0, "too_close_to_tell": 38}, "mean_difference": -0.0475, "mean_absolute_difference_as_percent_of_the_mean_size": 7.2, "mean_absolute_difference_in_changes_between_members_as_percent_of_their_mean_size": 12.3}, "PBEsol against HSE06": {"on_each_member's_sign": {"agree": 12, "disagree": 0}, "on_each_pair's_order": {"agree": 27, "disagree": 0, "too_close_to_tell": 39}, "mean_difference": 0.0408, "mean_absolute_difference_as_percent_of_the_mean_size": 6.2, "mean_absolute_difference_in_changes_between_members_as_percent_of_their_mean_size": 21.8}}}]}